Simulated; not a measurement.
{"formula": "Ca3V2O8", "space_group": "C2/m", "property": "surface energy and band edges", "of": {"face": "(0 0 1)", "termination": "Ca, with 3 O at 0.73 Å beneath it as cut"}, "method": {"name": "r²SCAN on a slab, with HSE06 for the band edges that are marked so", "program": "dft", "known_error": "In our tests on ten faces, ionisation energies were on average 0.4 eV off in HSE06 and 0.8 in r²SCAN, and up to 1.1 and 1.7 too low (MgO), and seven faces' affinities 0.3 and 0.4 eV off on average, and up to 0.9 and 1.2; the surface energy is untested."}, "notes": ["The cut breaks 22.2 Ca–O (2.36 to 2.42 Å) bonds per nm², for the two new faces together.", "The slab is bare and stoichiometric. A learned potential (PET-OMat) chose its cut and starting positions, from which r²SCAN relaxed it, with its middle held. A reconstruction may have been missed.", "The remaining notes are on the crystal's structure and ground state.", "In our tests on thirteen oxides of pentavalent V, the gap in r²SCAN was from 13% narrower than the measured one to 30% wider, and more often wider."], "caution": "Some of these results are doubtful; see the notes after them.", "values": {"surface_energy_J_per_m2": 0.91, "ionisation_energy_eV": 4.56, "electron_affinity_eV": 0.68, "ionisation_energy_hse06_eV": 5.25, "electron_affinity_hse06_eV": 0.15, "tensile_surface_stress_averaged_over_directions_N_per_m": -0.5, "outer_atoms_move_out_from_slab_middle_A": {"Ca": -0.29}}, "structure": {"cell": {"a": 9.819, "b": 5.498, "c": 6.838, "beta": 114.37}, "sites": [["Ca", "2a", 0, 0, 0], ["Ca", "4i", 0.1763, 0, 0.5851], ["V", "4i", 0.3943, 0, 0.2079], ["O", "4i", 0.2577, 0, 0.3055], ["O", "4i", 0.3177, 0, 0.9387], ["O", "8j", -0.0013, 0.2407, 0.2947]], "relaxed_in": "r²SCAN", "starting_structure": "a calculated one from the Materials Project", "slab": {"atoms": 39, "thickness_A": 18.7, "surface_cell": {"a": 5.5, "b": 5.63, "gamma": 119.2}}}, "ground_state": {"method": "r²SCAN", "program": "dft", "energy_above_hull_meV_per_atom": 0, "magnetic_order": "none"}, "notes_on_the_results": {"notes": ["The surface stress isn't converged with thickness: a thinner slab gives 0.0 N/m."]}, "run_times": {"this_property": ["The learned potential PET-OMat, first guess at the structure, which DFT may not use (13 atoms): 13 s on 4 vCPUs (AMD EPYC).", "The learned potential PET-OMat, screening and relaxations of candidate slabs, 3 runs (at most 128 atoms): from 86 s (1 face) to 11 min (12 faces) on 16 vCPUs, summing to 18 min.", "r²SCAN relaxation in a fixed cell, 6 runs (cell with vacuum): from 31 s (26 atoms, 9 k-points, 5 steps) to 16 min (78 atoms, 6 k-points, 18 steps) on 16 vCPUs, summing to 23 min.", "r²SCAN single point, 7 runs: from 12 s (39 atoms, 16 k-points, cell with vacuum) to 75 s (78 atoms, 8 k-points, cell with vacuum) on 16 vCPUs, summing to 3.0 min.", "r²SCAN single point, 5 runs: from 5 s (13 atoms, 4×4×4 k-mesh) to 16 s (26 atoms, 16 k-points, cell with vacuum) on 4 vCPUs (AMD EPYC), summing to 45 s.", "r²SCAN single point with band energies, 2 runs (cell with vacuum): 27 s (39 atoms, 16 k-points, bands at 24 k-points) and 2.0 min (78 atoms, 8 k-points, bands at 18 k-points) on 16 vCPUs (AMD EPYC).", "r²SCAN single point with band energies, 2 runs (13 atoms, bands at 1 k-point): 4 s (30 k-points) and 4 s (45 k-points) on 4 vCPUs (AMD EPYC).", "HSE06 single point with band energies (13 atoms, 30 k-points, bands at 5 k-points): 49 s on 16 vCPUs (AMD EPYC).", "HSE06 single point, 2 runs (9 k-points, cell with vacuum): 2.1 min (26 atoms) and 38 min (52 atoms) on 16 vCPUs.", "Together these used 24 vCPU-hours.", "These runs were for 4 cuts of its faces together."]}}